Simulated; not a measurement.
{"formula": "Cs2U3RuO12", "space_group": "R-3m", "property": "band gap", "method": {"name": "HSE06, without phonons or spin–orbit coupling", "program": "dft", "known_error": "In our one test on a magnet of a 4d or 5d metal HSE06's gap was about 2 eV wider than the measured one, and in 44 magnetic insulators of 3d metals it missed by 0.7 eV on average."}, "notes": ["Whether the gap is direct is judged in the zone of the magnetic cell, which is twice as large as the crystal's primitive cell and folds its bands.", "Spin–orbit coupling, which is left out, may change this gap.", "The remaining notes are on the crystal's structure and ground state.", "The magnetic orders were compared without spin–orbit coupling, which is strong on Ru, and can change which is lowest.", "r²SCAN can choose the wrong magnetic order, or give one to a crystal that really has none."], "caution": "Some of these results are doubtful; see the notes after them.", "structure": {"cell": {"a": 7.885, "c": 18.05}, "sites": [["Cs", "6c", 0, 0, 0.3717], ["U", "9d", 0.5, 0, 0.5], ["Ru", "3a", 0, 0, 0], ["O", "18h", 0.1191, 0.8809, 0.9385], ["O", "18h", 0.1272, 0.8728, 0.1944]], "relaxed_in": "r²SCAN", "starting_structure": "a calculated one from the Alexandria database"}, "values": {"band_gap_eV": 1.91, "gap_type": "direct", "least_direct_gap_eV": 1.91, "band_gap_with_spin_orbit_eV": null}, "ground_state": {"method": "r²SCAN", "program": "dft", "energy_above_hull_meV_per_atom": 16, "band_gap_eV": 0.49, "band_gap_with_spin_orbit_eV": 0.4, "magnetic_order": "antiferromagnetic"}, "notes_on_the_results": {"notes": ["HSE06 can hold up moments and open a false gap in a compound of a 4d or 5d metal that is really a metal, as many ruthenates and molybdates are.", "HSE06 with spin–orbit coupling isn't set up here for magnets. The change that the coupling makes in r²SCAN would leave a gap of 1.81 eV, but what it does to this partly filled shell there needn't hold in HSE06.", "The remaining notes are on the crystal's structure and ground state.", "In its magnetic order, a distortion strains the crystal by up to 0.3% and shifts atoms by up to 0.08 Å, which is averaged out in the structure that is given.", "The ground state's band edges weren't searched for again with spin–orbit coupling, so its gap with that may be too wide."]}, "run_times": {"this_property": ["HSE06 single point with band energies (36 atoms, 12 k-points, bands at 9 k-points, spin-polarised): 7.3 min on 32 vCPUs (AMD EPYC)."]}}